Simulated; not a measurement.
{"formula": "SrSiN2", "space_group": "I-42d", "property": "spin–orbit splittings at the band edges", "method": {"name": "r²SCAN with spin–orbit coupling", "program": "dft", "known_error": "In our tests on 11 semiconductors with no atom heavier than tellurium, r²SCAN's split-off energies were typically 5% under the measured ones (in Carrier and Wei, arXiv:cond-mat/0403409), while its gaps are usually too narrow, and its spin splittings have had only one test against measurement (Sakano et al., arXiv:1205.3005)."}, "notes": ["The bands, and so the gap, were made self-consistent with spin–orbit coupling, with no atom moved.", "Coordinates of k are in the reciprocal axes of the conventional cell.", "The remaining notes are on the crystal's structure and ground state.", "The gap in r²SCAN is typically 20 to 30% too narrow, by our tests."], "values": {"r²SCAN_gap_without_the_coupling_eV": 3.84, "r²SCAN_gap_with_the_coupling_eV": 3.81, "valence_top_at": "Γ", "conduction_bottom_at": "near k = (0.33, 0.33, 0.5)", "valence_spin_splitting_meV": 0, "valence_spin_splitting_coefficient_α_eV_Å": "under 0.05", "conduction_spin_splitting_meV": 1}, "measured": ["Measured on SrSiN2 (P21/c): band gap 4.2 eV (powder, diffuse reflectance).", "Measured on SrSiN2 (P21/c): optical gap 4.2 eV (roughly, at an unstated temperature)."], "structure": {"cell": {"a": 5.415, "c": 7.164}, "sites": [["Sr", "4a", 0, 0, 0], ["Si", "4b", 0, 0, 0.5], ["N", "8d", 0.3774, 0.25, 0.125]], "relaxed_in": "r²SCAN", "starting_structure": "a calculated one from the Alexandria database"}, "ground_state": {"method": "r²SCAN", "program": "dft", "energy_above_hull_meV_per_atom": 58, "magnetic_order": "none"}, "notes_on_the_results": {"notes": ["Without the coupling, neither edge is a threefold level that lies clear of the other bands, so no split-off energy is given.", "Spins at the valence edge: the band's two branches lie within 1 meV of each other. Near Γ they have no splitting that is linear in k, or one with a coefficient under 0.05 eV Å.", "Spins at the conduction edge: the band's two branches lie 1.0 meV apart. The edge is a valley away from the k-points at which time reversal makes them meet, so it has no linear coefficient.", "The remaining notes are on the crystal's structure and ground state.", "The crystal lies 58 meV per atom above another structure of this formula, a measured one (COD 4343851) in space group P2_1/c."]}, "run_times": {"this_property": ["r²SCAN+SOC single point with band energies (8 atoms, 5×5×5 k-mesh, with a search for the band edges over many further k-points): 9 s on 16 vCPUs (AMD EPYC)."]}}